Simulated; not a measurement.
{"formula": "SrRuO3", "space_group": "Pm-3m", "property": "core-level shift in X-ray photoemission", "of": {"line": "O 1s", "reference": "IrO₂, in space group 136"}, "method": {"name": "r²SCAN without spin–orbit coupling, with a core electron lifted to the Fermi level on one atom in a supercell of 40 atoms, and the valence electrons relaxed (ΔSCF). Our own script subtracts the reference crystal's result", "program": "VASP 6.6.1", "known_error": "Our only tests on magnets were ten lines of Fe, Co, Ni, NiO, Co₃Sn₂S₂, CuBi₂O₄ and VN (to which r²SCAN gives moments), of which divalent Cu's lay 1.5 eV below the measured one, and the others from 0.7 below to 0.4 above, while in ionic oxides without moments most lines were about 1 eV too high."}, "notes": ["The spins were started in the crystal's ferromagnetic order. The reference, IrO₂, is calculated with no moments allowed, so any shift includes what the moments themselves do.", "A positive shift is a higher binding energy than the reference's. The initial-state part is from the level's depth in the ground state, and the screening part is positive where the hole is screened less well than in the reference. Satellites, vibrations and surfaces are left out.", "The level's depth is from the crystal's own cell, and the screening part from two runs of the supercell with the same settings, with the hole and without. There the hole's atom is a species of its own, and the others may have softer PAW files.", "The reference was calculated at its measured structure.", "The remaining notes are on the crystal's structure and ground state.", "A real form can lie above another if it is made at high pressure or temperature. DFT can also misrank two forms, as r²SCAN puts rutile above anatase, and hcp Co above bcc.", "Without a U, r²SCAN can turn an insulating oxide or halide with moments into a metal.", "r²SCAN can give a metal moments that are too large, or that the real one lacks, and can choose the wrong order."], "caution": "Some of these results are doubtful; see the notes after them.", "values": {"binding_energy_from_the_fermi_level_eV": 529.36, "binding_energy_shift_eV": -0.64, "initial_state_part_eV": -0.94, "screening_part_eV": 0.29, "counted_from": "the Fermi level", "reference_counted_from": "the Fermi level"}, "structure": {"cell": {"a": 3.938}, "sites": [["Sr", "1a", 0, 0, 0], ["Ru", "1b", 0.5, 0.5, 0.5], ["O", "3c", 0, 0.5, 0.5]], "relaxed_in": "r²SCAN", "starting_structure": "a calculated one from the Materials Project"}, "ground_state": {"method": "r²SCAN", "program": "our DFT code", "energy_above_hull_meV_per_atom": 26, "magnetic_order": "ferromagnetic"}, "notes_on_the_results": {"notes": ["A magnetic oxide or halide that has no gap here may be a false metal, whose orbitals can rearrange throughout the supercell once the hole lowers the symmetry, and so make the hole too cheap. A cell of 20 atoms gives the same cost within 0.1 eV, which shows no sign of such a rearrangement. It doesn't tell whether the real crystal has a gap.", "The remaining notes are on the crystal's structure and ground state.", "The crystal lies 26 meV per atom above another structure of this formula, one from the Materials Project in space group Pnma.", "The ground state leaves out spin–orbit coupling, which is strong on Ru, and can change or remove the moments, and with them the order and any gap."]}, "run_times": {"this_property": ["VASP, r²SCAN ground state with its core levels, 2 runs: 51 s (5 atoms, 1,458 k-points, spin-polarised) and 61 s (6 atoms, 1,408 k-points) on 16 vCPUs (AMD EPYC).", "VASP, r²SCAN ΔSCF core-level binding energy from a ground state and a core-hole run, 3 runs: from 5.7 min (20 atoms, 5×5×5 k-mesh, spin-polarised) to 15 min (48 atoms, 75 k-points) on 16 vCPUs, summing to 30 min.", "Together these used 8.6 vCPU-hours.", "Its runs, timed or not, include those on its reference."]}}